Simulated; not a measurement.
{"formula": "BaAgNbS4", "space_group": "P2_1/m", "property": "phonon spectrum", "method": {"name": "harmonic phonons by finite displacements in r²SCAN+rVV10", "program": "Our DFT code for the forces and phonopy 4.13 for the interpolation, with our own scripts for the force constants and sums", "known_error": "In our tests of r²SCAN, 11 of 136 crystals with a measured structure had an imaginary mode, and in 7 crystals whose lowest mode was at 20i to 73i cm⁻¹, VASP's lay within 9 cm⁻¹ of it."}, "notes": ["The force constants are from frozen waves at 8 distinct wavevectors, on a superlattice that is at least 12 Å across.", "The LO–TO splitting is from Born charges and ε∞ found by perturbation theory in our DFT code with r²SCAN.", "The optical frequencies at Γ are without the shift of the longitudinal modes.", "The zone's boundary is listed only where a wave doubles the cell.", "The dispersion's lines are in the reciprocal axes of the conventional cell, and run from Γ up to the wave that doubles the primitive cell. A point with * is interpolated, which is least sure for the lowest branches, and can make a real mode imaginary. At ζ = 0 the longitudinal modes have their shift for that direction.", "A negative frequency is an imaginary one.", "Wavevectors q are in the reciprocal axes of the conventional cell.", "The remaining notes are on the crystal's structure and ground state.", "r²SCAN+rVV10 puts Cu's and Ag's filled d levels too high, so such a compound's gap is typically 0.6 to 1.1 eV too narrow, and can close."], "caution": "Some of these results are doubtful; see the notes after them.", "structure": {"cell": {"a": 6.093, "b": 7.125, "c": 8.524, "beta": 104.82}, "sites": [["Ag", "2e", 0.2096, 0.25, 0.3714], ["Ba", "2e", 0.2546, 0.25, 0.9194], ["Nb", "2e", 0.6991, 0.25, 0.3147], ["S", "2e", 0.8575, 0.25, 0.0959], ["S", "2e", 0.9565, 0.25, 0.5602], ["S", "4f", 0.4621, -0.0022, 0.2716]], "relaxed_in": "r²SCAN+rVV10", "starting_structure": "a calculated one from the Alexandria database"}, "values": {"has_imaginary_modes": true, "most_imaginary_frequency_cm-1": -16, "most_imaginary_at": "q = (1/2, 0, 1/2)", "highest_frequency_cm-1": 485, "optical_frequencies_at_gamma_cm-1": [32, 32, 33, 38, 41, 45, 59, 60, 60, 69, 74, 82, 98, 107, 108, 115, 117, 124, 129, 131, 143, 150, 151, 176, 178, 183, 187, 227, 231, 252, 254, 414, 416, 432, 433, 434, 439, 447, 453], "highest_longitudinal_frequency_at_gamma_cm-1": 485, "frequencies_at_zone_boundary_cm-1": {"q = (1/2, 0, 1/2)": [-16, 22, 28, 34, 36, 41, 44, 44, 51, 57, 64, 76, 78, 85, 89, 90, 105, 111, 118, 119, 120, 128, 130, 135, 139, 149, 185, 187, 187, 187, 229, 232, 250, 252, 412, 424, 431, 435, 436, 446, 452, 455], "q = (0, 0, 1/2)": [5, 21, 30, 32, 36, 38, 41, 43, 48, 49, 69, 77, 78, 85, 87, 98, 99, 104, 110, 116, 126, 133, 137, 138, 151, 156, 179, 179, 180, 183, 225, 231, 250, 256, 411, 425, 430, 434, 437, 440, 447, 477], "q = (1/2, 1/2, 1/2)": [17, 17, 34, 34, 42, 42, 55, 55, 63, 63, 69, 69, 83, 83, 90, 90, 110, 110, 121, 121, 126, 126, 135, 135, 141, 141, 183, 183, 195, 195, 230, 230, 244, 244, 417, 417, 437, 437, 444, 444, 448, 448], "q = (1/2, 0, 0)": [19, 21, 34, 36, 41, 41, 47, 55, 57, 67, 73, 80, 82, 82, 88, 90, 102, 108, 116, 124, 124, 125, 126, 132, 135, 146, 174, 183, 190, 193, 228, 230, 250, 251, 413, 423, 432, 433, 439, 440, 458, 461], "q = (0, 1/2, 0)": [27, 27, 31, 31, 38, 38, 48, 48, 51, 51, 71, 71, 79, 79, 88, 88, 106, 106, 120, 120, 132, 132, 139, 139, 146, 146, 173, 173, 198, 198, 229, 229, 247, 247, 414, 414, 433, 433, 440, 440, 455, 455], "q = (1/2, 1/2, 0)": [29, 29, 35, 35, 53, 53, 56, 56, 69, 69, 80, 80, 84, 84, 93, 93, 101, 101, 123, 123, 126, 126, 130, 130, 137, 137, 182, 182, 197, 197, 228, 228, 244, 244, 417, 417, 436, 436, 444, 444, 451, 451], "q = (0, 1/2, 1/2)": [30, 30, 34, 34, 35, 35, 48, 48, 67, 67, 71, 71, 85, 85, 94, 94, 100, 100, 111, 111, 134, 134, 138, 138, 150, 150, 177, 177, 190, 190, 229, 229, 247, 247, 412, 412, 434, 434, 436, 436, 461, 461]}, "dispersion_cm-1": {"(ζ, 0, 0)": {"ζ = 0": [0, 0, 0, 32, 32, 33, 37, 42, 45, 59, 60, 60, 69, 77, 81, 98, 108, 115, 116, 117, 129, 131, 132, 143, 150, 151, 176, 178, 183, 187, 227, 233, 254, 256, 414, 419, 432, 433, 434, 440, 447, 478], "ζ = 1/4*": [16, 27, 30, 34, 35, 40, 46, 46, 54, 58, 65, 67, 72, 78, 85, 92, 107, 111, 117, 122, 123, 128, 130, 135, 145, 149, 175, 180, 189, 191, 227, 231, 252, 254, 414, 421, 433, 433, 436, 440, 449, 472], "ζ = 1/2": [19, 21, 34, 36, 41, 41, 47, 55, 57, 67, 73, 80, 82, 82, 88, 90, 102, 108, 116, 124, 124, 125, 126, 132, 135, 146, 174, 183, 190, 193, 228, 230, 250, 251, 413, 423, 432, 433, 439, 440, 458, 461]}, "(0, ζ, 0)": {"ζ = 0": [0, 0, 0, 32, 32, 33, 39, 41, 58, 59, 60, 69, 73, 76, 81, 98, 107, 108, 115, 117, 124, 130, 131, 143, 150, 151, 178, 183, 185, 187, 227, 231, 252, 254, 414, 416, 432, 434, 439, 447, 453, 454], "ζ = 1/4*": [14, 19, 26, 32, 34, 40, 42, 42, 51, 60, 66, 71, 76, 78, 82, 96, 106, 108, 116, 121, 123, 134, 135, 144, 146, 148, 175, 177, 193, 193, 227, 231, 249, 252, 414, 415, 432, 434, 440, 444, 454, 454], "ζ = 1/2": [27, 27, 31, 31, 38, 38, 48, 48, 51, 51, 71, 71, 79, 79, 88, 88, 106, 106, 120, 120, 132, 132, 139, 139, 146, 146, 173, 173, 198, 198, 229, 229, 247, 247, 414, 414, 433, 433, 440, 440, 455, 455]}, "(0, 0, ζ)": {"ζ = 0": [0, 0, 0, 32, 32, 33, 37, 44, 45, 59, 60, 60, 69, 74, 81, 98, 108, 115, 117, 121, 129, 131, 143, 144, 150, 151, 176, 178, 183, 187, 227, 231, 253, 254, 414, 422, 432, 433, 434, 441, 447, 477], "ζ = 1/4*": [14, 20, 22, 31, 32, 36, 38, 46, 52, 54, 57, 66, 72, 78, 84, 99, 109, 109, 111, 120, 128, 132, 139, 143, 151, 153, 177, 178, 182, 186, 226, 231, 251, 255, 413, 424, 431, 434, 436, 441, 447, 477], "ζ = 1/2": [5, 21, 30, 32, 36, 38, 41, 43, 48, 49, 69, 77, 78, 85, 87, 98, 99, 104, 110, 116, 126, 133, 137, 138, 151, 156, 179, 179, 180, 183, 225, 231, 250, 256, 411, 425, 430, 434, 437, 440, 447, 477]}}, "density_of_states": {"bin_width_cm-1": 25, "percent_of_modes": [3, 14, 11, 10, 10, 13, 1, 9, 0, 8, 2, 0, 0, 0, 0, 0, 5, 11, 3, 0], "percent_imaginary": 0.2}, "mean_frequency_cm-1": null, "zero_point_energy_meV_per_atom": null, "vibrational_entropy_J_per_K_mol_atoms": null, "isochoric_heat_capacity_J_per_K_mol_atoms": null}, "ground_state": {"method": "r²SCAN+rVV10", "program": "our DFT code", "energy_above_hull_meV_per_atom": 64, "magnetic_order": "none"}, "notes_on_the_results": {"notes": ["There are imaginary modes at 1 of the 8 wavevectors that were calculated. The lowest calculated mode is 16i cm⁻¹ at q = (1/2, 0, 1/2). It has 50% of its kinetic energy on S, 27% on Ag and 21% on Ba, and moves the atoms mostly along b. S moves furthest. So the crystal would probably distort at 0 K, unless zero-point motion prevents it. Heat can make such a structure stable, which harmonic phonons can't show.", "The sums over the modes don't count as values, since they need every mode to be real. With every imaginary mode, which is 0.2% of all, taken as a real one of the same size, the sums over the zone give a mean frequency of 175 cm⁻¹, a zero-point energy of 32.5 meV per atom, and at 298 K an entropy of 38.9 and a heat capacity of 22.9 J/(K·mol of atoms). The lowest gap in the spectrum runs from 156 to 173 cm⁻¹."]}, "run_times": {"this_property": ["Our DFT code, r²SCAN+rVV10 single point, 110 runs: from 7 s (14 atoms, 96 k-points) to 81 s (28 atoms, 48 k-points) on 16 vCPUs, summing to 69 min.", "Our DFT code, r²SCAN DFPT permittivity and Born charges with their ground state (14 atoms, 48 k-points, further k-points of its own for the field's response): 17 s on 16 vCPUs (AMD EPYC).", "phonopy, phonon spectrum and thermal properties from given force constants (14 atoms): 7 s on 4 vCPUs (Intel Xeon).", "phonopy, phonon density of states from given force constants (14 atoms): 3 s on 4 vCPUs (Intel Xeon).", "phonopy, phonon dispersion from given force constants (14 atoms): 1 s on 4 vCPUs (Intel Xeon).", "Together these used 19 vCPU-hours."]}}